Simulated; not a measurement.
{"formula": "Sc6NiBi2", "space_group": "P-62m", "property": "a calculation that gave no result", "of": {"calculation": "magnetocrystalline anisotropy", "settings": {"functional": "r2SCAN", "self-consistent": false}}, "method": {"name": "magnetocrystalline anisotropy, for the crystal as relaxed in r²SCAN", "program": "dft"}, "notes": ["The remaining notes are on the crystal's structure and ground state.", "r²SCAN can give a metal moments that are too large, or that the real one lacks, and can choose the wrong order."], "structure": {"cell": {"a": 7.802, "c": 3.904}, "sites": [["Sc", "3f", 0.3909, 0, 0], ["Sc", "3g", 0.7684, 0, 0.5], ["Ni", "1a", 0, 0, 0], ["Bi", "2d", "1/3", "2/3", 0.5]], "relaxed_in": "r²SCAN", "starting_structure": "a calculated one from the Open Quantum Materials Database"}, "ground_state": {"method": "r²SCAN", "program": "dft", "energy_above_hull_meV_per_atom": 9, "magnetic_order": "ferromagnetic"}, "notes_on_the_results": {"notes": ["The anisotropy is not settled, since the spins' response to spin–orbit coupling could not be solved."]}, "run_times": {"this_calculation": ["r²SCAN single point with force-theorem magnetic anisotropy, stopped by an error (9 atoms, 250 k-points, spin-polarised): 50 s on 16 vCPUs (AMD EPYC)."]}}